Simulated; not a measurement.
{"formula": "Cu4GaGe", "space_group": "Cmcm", "property": "optical response and colour of a metal", "method": {"name": "r²SCAN", "program": "dft", "known_error": "In our tests on 21 metals, its reflectance near 633 nm missed the measured one by 4 percentage points in the median, but by 19 to 28 in copper, TiN and AuAl₂, and in an earlier test by 38 in VN."}, "notes": ["The spectrum is that of independent particles, without local fields or spin–orbit coupling. The free electrons' damping isn't calculated, but taken as 0.1 eV. The transitions between bands are smeared by 0.1 eV, and their lifetimes, which would smooth peaks and dips, are left out.", "A reflectance is a flat surface's at normal incidence, and the colour is that of its mirror reflection in daylight. They and ε are means over polarisations. The film is free-standing and has that mean ε, and the sunlight is AM1.5G. The sphere is far smaller than the wavelength, and a value for a range is a mean over photon energy.", "r²SCAN puts the filled d bands of Cu too high, so any transitions from them begin too low, in a true metal by some tenths of an eV.", "The lowest plasmon is taken as the first energy at which ε₁ rises through zero with an ε₂ under 2, or under 5 if that zero is sharp. The strongest peak of energy loss can lie far higher. Over 8 eV ε₁ often grazes zero, so the plasmon can be many eV wide, and another zero could have counted. Its energy hasn't been tested against measurement."], "structure": {"cell": {"a": 3.668, "b": 17.198, "c": 5.054}, "sites": [["Cu", "4a", 0, 0, 0], ["Cu", "4c", 0, 0.423, 0.25], ["Cu", "8f", 0, 0.1508, 0.5026], ["Ga", "4c", 0, 0.2727, 0.25], ["Ge", "4c", 0, 0.5791, 0.25]], "relaxed_in": "r²SCAN", "starting_structure": "a calculated one from the Alexandria database"}, "values": {"unscreened_plasma_energy_of_free_electrons_eV": 6.98, "least_unscreened_plasma_energy_over_polarisations_eV": 5.88, "polarisation_of_plasmon_and_onset": "along a", "lowest_plasmon_eV": 16.01, "interband_onset_eV": null, "reflectance_percent": {"450 nm": 61, "550 nm": 74, "633 nm": 74, "650 nm": 75}, "permittivity_at_633_nm": {"ε1": -17, "ε2": 16}, "interband_ε2": {"0.5 eV": 111, "0.75 eV": 61, "1 eV": 35, "1.25 eV": 25, "1.5 eV": 23, "2 eV": 15, "3 eV": 8.8, "5 eV": 8.3}, "plasmonic_quality_−ε1/ε2_at_633_nm": 1.0, "colour_CIELAB": {"L*": 88, "a*": -2, "b*": 9, "C*": 10}, "sunlight_absorbed_by_an_opaque_piece_percent": 23, "daylight_through_a_10_nm_film_percent": 27, "width_of_hyperbolic_range_eV": 0.0, "absorption_of_a_small_sphere_in_water_um2_per_um3": {"400 to 700 nm": 19, "700 to 1350 nm": 2.5}, "mean_interband_ε2_from_800_to_2500_nm": 46}, "ground_state": {"method": "r²SCAN", "program": "dft", "energy_above_hull_meV_per_atom": 71, "magnetic_order": "none"}, "notes_on_the_results": {"notes": ["The free electrons' plasma energy is 6.98 eV (7.6 along a, 5.9 along b and 7.3 along c). The plasmon is given for light polarised along a, where the crystal conducts best. With the transitions between bands, the lowest plasmon lies at 16.01 eV, where that polarisation's ε₁ rises through zero and ε₂, with the free electrons' part, is 0.78.", "For light polarised along a, the ε₂ of the transitions between bands is already over 1 at 0.3 eV, the lowest energy that is looked at, so no onset is given. A clear window, in which it stays under 1 just above the plasmon, is looked for only where the plasmon lies under 5 eV.", "At 633 nm, depending on the polarisation, it reflects 75% along a, 73% along b and 74% along c, a contrast of 2 points.", "The absorption of a small sphere of it in water has no strong, clear peak between 0.5 and 5 eV, but rises to 64 μm² per μm³ by 5 eV. The sphere's plasmon needs ε₁ near −3.5 and a small ε₂."]}, "run_times": {"this_property": ["r²SCAN single point with independent-particle optics (12 atoms, 400 k-points, 157 bands, k·p interpolation between the k-points): 4.3 min on 4 vCPUs (Intel Xeon)."]}}